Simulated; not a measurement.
{"material": "amorphous Zn₆₈In₁₄Ga₉Sn₉ oxide", "family": "amorphous oxide semiconductors", "design": {"base": "Zn", "second": "Sn", "second_percent": 9, "third": "Ga", "third_percent": 9, "fourth": "In", "fourth_percent": 14}, "nominal_atomic_percent": {"Ga": 4.08, "In": 6.35, "O": 54.65, "Sn": 4.08, "Zn": 30.84}, "method": "One cell of this glass, which learned potentials quenched from the melt and DFT then relaxed. One cell's values scatter about the glass's. Springs kept the hot anions from pairing. So fast a quench leaves more disorder than a real glass has, and the composition may really crystallise or unmix. VASP then calculated the cells in r²SCAN+rVV10 at one k-point, without spin. A cell counts as relaxed if no force is over 0.15 eV/Å. A learned potential proposes how the ions follow a strain or a field, and directions in which it slides are pinned. That can leave one cell's modulus a fifth too high. The moduli are Voigt's averages, an upper bound. Neighbours are counted within 1.32 times the cation's usual distance to its three nearest anions, and their means are over the cations. The mean bond length averages each kind of bond's median. The formation energy is from the elements' crystals and molecules, whose runs had their own cutoff and k-meshes, with no correction. The electrons' responses are plain r²SCAN's. The spectrum is of independent electrons on a finer mesh, with the empty bands raised by HSE06's shift. Tauc's line is fitted where α is 30,000 to 200,000 per cm, and no gap is given where it ends well below the cells' lowest transitions. The index is at 633 nm, from ε∞ in a finite field, with that spectrum's dispersion.", "check_against_measurements": {"summary": "Against measurements on dense films and bulk glasses of oxides and oxynitrides, this method's mean error, and its root-mean-square error in a change, were: density 1% low and 5% (45 cases); Young's modulus 18% low and 21% (29 cases); index 1% high and 3% (34 cases); dielectric constant κ 3% low and 37% (76 cases); Tauc gap 13% low and 23% (31 cases, and 1 with no value). Over amorphous materials of all sorts, they were 1% high and 2% for 50 bond lengths, and 1% high and 13% for 53 coordination numbers. No formation energy or thermal conductivity was compared.", "properties": {"density": {"bar": "met", "least_change_taken_as_resolved": "12%"}, "Young's modulus": {"bar": "missed, with an error in a change of 21% (23% among films), against a bar of 11% and 64% for predicting no change", "least_change_taken_as_resolved": "26%"}, "refractive index": {"bar": "missed, with an error in a change of 4.1% among films, against a bar of 3.5% and 19% for predicting no change", "least_change_taken_as_resolved": "7%"}, "dielectric constant κ": {"bar": "missed, with an error in a change of 37% (45% among films), against a bar of 15% and 90% for predicting no change", "least_change_taken_as_resolved": "57%"}, "mean bond length": {"bar": "missed, with an error in a change of 2.7% among films, against a bar of 2% and 22% for predicting no change", "least_change_taken_as_resolved": "4%"}, "mean coordination number": {"bar": "missed, with an error in a change of 13% (15% among films), against a bar of 10% and 69% for predicting no change", "least_change_taken_as_resolved": "17%"}}}, "atoms_in_the_cell": {"Ga": 4, "In": 6, "O": 53, "Sn": 4, "Zn": 30}, "density_g_per_cm3": 5.95, "youngs_modulus_gpa": 106.526, "mean_coordination": 4.545, "mean_bond_length_angstrom": 2.009, "formation_energy_ev_per_atom": -1.682, "bulk_modulus_gpa": 106.179, "shear_modulus_gpa": 39.964, "failures": [], "structure_from_the_learned_potential": {"cubic_cell_side_angstrom": 10.597, "positions_angstrom": {"Ga": [[7.895, 1.23, 3.965], [4.372, 7.87, 9.055], [1.02, 2.113, 4.271], [8.209, 9.286, 6.869]], "In": [[10.514, 6.903, 5.56], [4.769, 0.866, 3.997], [6.314, 0.382, 9.008], [10.245, 9.833, 4.235], [1.848, 5.281, 8.59], [3.174, 1.695, 6.836]], "O": [[4.874, 1.81, 8.035], [6.67, 8.025, 2.237], [4.014, 10.234, 2.426], [9.476, 10.306, 7.742], [5.557, 6.9, 10.117], [3.866, 10.551, 5.67], [5.136, 4.227, 10.21], [6.57, 9.465, 7.634], [10.164, 2.722, 7.88], [10.363, 5.345, 8.992], [1.13, 6.036, 3.851], [2.408, 3.302, 8.495], [1.358, 9.04, 3.331], [1.911, 0.499, 8.072], [0.871, 8.706, 5.942], [6.748, 4.818, 7.439], [0.032, 3.537, 3.646], [5.515, 2.456, 5.28], [3.284, 1.552, 0.09], [3.838, 8.031, 4.338], [9.201, 0.617, 2.663], [5.643, 5.0, 2.068], [6.396, 7.771, 5.426], [0.2, 8.398, 9.132], [7.58, 1.719, 7.999], [6.367, 1.324, 0.399], [6.605, 0.069, 3.286], [4.515, 2.505, 2.715], [0.328, 6.48, 1.011], [7.354, 2.885, 2.914], [1.617, 9.64, 0.347], [8.813, 5.415, 2.361], [8.459, 2.422, 5.244], [8.307, 10.148, 5.194], [2.918, 6.65, 9.705], [7.949, 3.841, 10.367], [2.426, 2.804, 5.239], [9.245, 5.211, 5.626], [9.283, 7.931, 3.972], [7.864, 9.682, 10.439], [10.127, 1.222, 10.241], [3.548, 7.321, 1.635], [0.33, 0.846, 5.342], [6.953, 5.138, 4.414], [1.215, 5.511, 6.631], [2.739, 4.516, 1.371], [0.082, 3.636, 0.878], [4.562, 9.634, 9.699], [8.216, 6.537, 10.137], [1.508, 1.51, 2.552], [4.113, 7.723, 7.271], [4.081, 5.134, 4.776], [8.824, 7.517, 6.927]], "Sn": [[4.217, 5.689, 0.712], [5.393, 3.918, 3.871], [8.714, 4.061, 4.015], [9.466, 5.097, 0.304]], "Zn": [[7.389, 6.158, 6.203], [1.033, 4.724, 2.257], [7.338, 8.761, 4.024], [10.049, 4.408, 7.157], [0.955, 2.016, 9.058], [10.373, 1.809, 1.503], [2.067, 10.266, 2.045], [7.072, 7.976, 0.247], [1.403, 7.791, 0.021], [9.366, 1.394, 6.687], [2.414, 7.272, 3.178], [4.8, 8.45, 2.637], [2.512, 9.217, 5.09], [5.157, 9.15, 6.389], [2.77, 10.477, 9.7], [4.665, 6.748, 5.58], [10.114, 7.045, 2.587], [7.036, 6.215, 2.705], [7.642, 0.159, 1.438], [9.443, 7.125, 8.719], [6.504, 3.242, 1.041], [4.724, 0.487, 0.896], [6.398, 2.929, 7.016], [8.778, 2.406, 9.327], [4.071, 2.853, 9.468], [6.697, 5.204, 9.298], [2.875, 2.636, 1.646], [9.731, 9.967, 9.782], [0.723, 9.6, 7.615], [2.236, 4.767, 5.154]]}}, "structure_relaxed_by_dft": {"cubic_cell_side_angstrom": 10.587, "positions_angstrom": {"Ga": [[7.878, 1.232, 3.976], [4.37, 7.864, 9.042], [1.02, 2.112, 4.273], [8.191, 9.271, 6.871]], "In": [[10.504, 6.893, 5.554], [4.756, 0.869, 3.991], [6.312, 0.388, 9.003], [10.231, 9.83, 4.226], [1.841, 5.273, 8.572], [3.164, 1.701, 6.839]], "O": [[4.875, 1.795, 8.023], [6.663, 8.024, 2.238], [4.007, 10.227, 2.427], [9.463, 10.284, 7.752], [5.559, 6.892, 10.108], [3.853, 10.547, 5.664], [5.137, 4.218, 10.209], [6.55, 9.447, 7.648], [10.169, 2.711, 7.877], [10.352, 5.332, 8.98], [1.118, 6.042, 3.847], [2.419, 3.296, 8.476], [1.35, 9.038, 3.319], [1.908, 0.495, 8.06], [0.859, 8.696, 5.925], [6.726, 4.817, 7.431], [0.039, 3.543, 3.647], [5.534, 2.445, 5.264], [3.267, 1.547, 0.082], [3.822, 8.016, 4.324], [9.2, 0.612, 2.675], [5.628, 5.012, 2.073], [6.386, 7.778, 5.425], [0.226, 8.369, 9.107], [7.578, 1.715, 7.99], [6.36, 1.313, 0.397], [6.591, 0.064, 3.28], [4.509, 2.506, 2.708], [0.327, 6.473, 1.008], [7.353, 2.88, 2.908], [1.573, 9.637, 0.348], [8.809, 5.407, 2.356], [8.466, 2.434, 5.247], [8.299, 10.156, 5.201], [2.924, 6.629, 9.692], [7.947, 3.829, 10.36], [2.443, 2.798, 5.225], [9.235, 5.208, 5.619], [9.262, 7.934, 3.966], [7.875, 9.669, 10.439], [10.126, 1.213, 10.243], [3.534, 7.327, 1.618], [0.338, 0.837, 5.351], [6.946, 5.137, 4.409], [1.217, 5.511, 6.62], [2.743, 4.524, 1.395], [0.097, 3.629, 0.869], [4.552, 9.634, 9.702], [8.211, 6.527, 10.126], [1.509, 1.513, 2.552], [4.098, 7.722, 7.252], [4.081, 5.12, 4.792], [8.812, 7.501, 6.916]], "Sn": [[4.214, 5.689, 0.708], [5.385, 3.918, 3.865], [8.706, 4.061, 4.009], [9.462, 5.087, 0.299]], "Zn": [[7.381, 6.152, 6.196], [1.031, 4.724, 2.258], [7.327, 8.761, 4.018], [10.036, 4.39, 7.141], [0.964, 2.02, 9.072], [10.361, 1.809, 1.509], [2.065, 10.267, 2.035], [7.074, 7.968, 0.248], [1.423, 7.774, 0.021], [9.353, 1.382, 6.696], [2.391, 7.279, 3.155], [4.792, 8.44, 2.631], [2.506, 9.208, 5.087], [5.147, 9.161, 6.374], [2.744, 10.459, 9.692], [4.66, 6.746, 5.57], [10.098, 7.038, 2.586], [7.034, 6.215, 2.701], [7.64, 0.154, 1.446], [9.436, 7.12, 8.708], [6.493, 3.237, 1.034], [4.712, 0.478, 0.886], [6.398, 2.925, 7.007], [8.777, 2.393, 9.326], [4.082, 2.849, 9.457], [6.697, 5.204, 9.292], [2.868, 2.64, 1.635], [9.757, 9.941, 9.791], [0.724, 9.593, 7.6], [2.227, 4.763, 5.134]]}}, "run_times": ["melt and quench on the learned potential PET-MAD-S 1.6 (with VASP's single points, to correct its pressure), 6 runs (97 atoms): 1,834 to 4,169 s each on 16 vCPUs (AMD EPYC, Intel Xeon).", "r²SCAN+rVV10 relaxation in VASP, 6 runs (97 atoms): 717 to 1,346 s each on 16 vCPUs (AMD EPYC, Intel Xeon).", "r²SCAN response to a field in VASP, 4 runs (97 atoms): 3,187 to 7,240 s each on 16 vCPUs (AMD EPYC).", "r²SCAN+rVV10 force constants in VASP, 4 runs (97 atoms): 1,625 to 2,684 s each on 16 vCPUs (AMD EPYC, Intel Xeon).", "r²SCAN+rVV10 elastic constants in VASP, 6 runs (97 atoms): 2,546 to 7,342 s each on 16 vCPUs (AMD EPYC, Intel Xeon).", "HSE06 levels in VASP, 4 runs (97 atoms): 264 to 447 s each on 16 vCPUs (AMD EPYC, Intel Xeon).", "r²SCAN optical spectrum in VASP, 4 runs (97 atoms): 1,543 to 2,939 s each on 16 vCPUs (AMD EPYC, Intel Xeon).", "r²SCAN response to a field in VASP (again, by damped steps, as the Born charges had missed their sum rule), 2 runs (97 atoms): 7,181 to 7,754 s each on 16 vCPUs (AMD EPYC)."]}